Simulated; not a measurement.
{"formula": "Sn3B3O7F", "space_group": "Pna2_1", "property": "effective masses", "method": {"name": "r²SCAN without spin–orbit coupling or phonons, as the bare bands' conductivity masses, averaged over each edge's carriers at 300 K", "program": "The DFT code and BoltzTraP2 26.3.1", "known_error": "In our tests against HSE06 with spin–orbit coupling, r²SCAN's mean masses were 8% off for the electrons of 12 semiconductors and 13% off for the holes of nine, which were mostly too light."}, "notes": ["A carrier's mass is the harmonic mean over directions.", "The distance to the next band is the least at one k-point, among the states within 0.1 eV of the edge.", "Spin–orbit coupling on its heavy atoms can change the masses markedly.", "Coordinates of k are in the reciprocal axes of the conventional cell.", "The remaining notes are on the crystal's structure and ground state.", "The gap in r²SCAN is typically 20 to 30% too narrow, by our tests."], "values": {"electron_mass_mₑ": 2.1, "electron_masses_by_direction_mₑ": {"along b": 1.6, "along c": 2.2, "along a": 2.9}, "electron_density_of_states_mass_mₑ": 2.1, "effective_density_of_conduction_states_at_300_K_per_cm3": 7.6e+19, "conduction_bottom_at": "Γ", "distance_to_the_next_conduction_band_eV": 0.0, "hole_mass_mₑ": 2.6, "hole_masses_by_direction_mₑ": {"along b": 2.1, "along c": 2.3, "along a": 4.2}, "hole_density_of_states_mass_mₑ": 3.4, "effective_density_of_valence_states_at_300_K_per_cm3": 1.5e+20, "valence_top_at": "near k = (0, 0.09, 0)", "distance_to_the_next_valence_band_eV": 0.0}, "structure": {"cell": {"a": 9.305, "b": 7.734, "c": 12.263}, "sites": [["Sn", "4a", 0.0161, 0.1741, 0.0193], ["Sn", "4a", -0.0155, 0.3715, 0.5], ["Sn", "4a", 0.2212, 0.3985, 0.2487], ["B", "4a", 0.17, 0.4239, 0.8203], ["B", "4a", 0.2215, 0.7667, 0.1723], ["B", "4a", 0.2065, 0.5718, 0.6402], ["O", "4a", 0.0755, 0.5901, 0.5752], ["O", "4a", 0.1206, 0.4208, 0.924], ["O", "4a", 0.1646, 0.6133, 0.1369], ["O", "4a", 0.1691, 0.5701, 0.7581], ["O", "4a", 0.1961, 0.2182, 0.1215], ["O", "4a", 0.2236, 0.9084, 0.1074], ["O", "4a", 0.221, 0.2695, 0.7763], ["F", "4a", 0.0743, 0.9268, 0.684]], "relaxed_in": "r²SCAN", "starting_structure": "a calculated one from the Open Quantum Materials Database"}, "ground_state": {"method": "r²SCAN", "program": "dft", "energy_above_hull_meV_per_atom": 0, "magnetic_order": "none"}, "run_times": {"this_property": ["r²SCAN single point with band energies, 7 runs (56 atoms, 12 k-points): from 15 s (bands at 1 k-point) to 5.9 min (bands at 320 k-points) on 16 vCPUs (AMD EPYC), summing to 20 min.", "BoltzTraP2, band interpolation and Boltzmann transport (56 atoms, 9 bands, 443 irreducible k-points): 9 s on 4 vCPUs (AMD EPYC).", "Together these used 5.3 vCPU-hours."]}}